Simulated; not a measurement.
{"material": "AlN with B on 8.33% of the cation sites, with the dopants in quasi-random arrangement 3, stress-free", "series": ["AlN with 4 B on cation sites, in a cell of 48 formula units, stress-free: the dopants' arrangement changes", "AlN with 4 X on cation sites, in a cell of 48 formula units, with the dopants in quasi-random arrangement 3, stress-free: the element X changes", "AlN with n B on cation sites, in a cell of 48 formula units, with the dopants in quasi-random arrangement 3, stress-free: the number n changes"], "method": "Plane-wave PAW DFT in our DFT code, with static nuclei, in a neutral periodic cell of 48 formula units, Al44B4N48. Structures were searched with the learned potential PET-MAD, which also proposed the steps, and relaxed on r²SCAN+rVV10's forces at the k-point (¼, ¼, ¼). Values in r²SCAN, PBEsol and LDA are each relaxed again in that functional, on its own lattice, and HSE06's are single points on the r²SCAN+rVV10 structures. Energies, gaps and charges are taken on four k-points that include Γ, after a search for lower electronic states, which also tries spin in the main method, and in the others if the gap is narrow. A gap is between the last filled and the first empty level there, a defect's included. The smooth cutoff is centred at 570 eV, or 510 eV in HSE06. The cell's size and c/a are free, and it keeps its hexagonal or cubic shape. The cations are in one fixed quasi-random arrangement. Coordinations are Hoppe's effective ones, with their weighted bond lengths. The layered structure is the wurtzite's own cell, relaxed with each column's mean buckling held at zero, so it needn't be a minimum. Rock salt and zinc blende have a quasi-random arrangement of their own. Two cells' levels are lined up by the mean electrostatic potential at their N atoms. There is no vibrational, surface or interface energy.", "known_errors": ["The checks against measurements give mean differences, for r²SCAN+rVV10 unless another method is named. Our marks were set beforehand. A value's is in brackets, and changes between compositions or stresses have to be within 50% of their size, with 80% going the right way.", "The lattice constant a, against AlScN and GaScN films: 0.8% off on 13 values (mark 1%); the changes are 31% off; 9 of 9 go the right way. This met our marks.", "The ratio c/a, against AlScN, AlBN, GaScN and ZnMgO films: 0.9% off on 20 values (mark 1.5%); the changes are 33% off; 12 of 12 go the right way. This met our marks.", "The HSE06 gap, against AlScN, AlBN, AlYN and ZnMgO films: 12% off on 13 values (mark 10%); the changes are 39% off; 7 of 8 go the right way. This missed our marks.", "The dopant's share past which rock salt is lower than wurtzite, against where it first appears in films: 33% off on 4 values (mark 25%). This missed our marks. It's 49% against 35 to 40% in AlScN, 37% against 58% in ZnMgO, and 19% against 30% in AlCrN.", "Other dopants weren't checked, nor the effects of vacancies or strain.", "VASP's r²SCAN+rVV10 differs by 1% on 7 energies (of 339 meV per formula unit on average).", "In undoped crystals, on 33 energies (of 350 meV per formula unit on average), the differences from the RPA are 3% for r²SCAN+rVV10, 5% for r²SCAN, 9% for PBEsol, 6% for LDA and 4% for HSE06.", "A doped cell's stress-free phases are searched twice, the second time harder. So a lower form may remain.", "Another quasi-random arrangement of the dopants changed 36 energies between phases by 5% on average, and 27 meV per formula unit at most."], "energy_over_the_wurtzite_phase_meV_per_formula_unit": {"layered hexagonal (held flat)": {"r²SCAN+rVV10": 280.2, "r²SCAN": 287.3, "PBEsol": 251.8, "LDA": 253.8, "HSE06": 280.3, "methods_agree_on_the_sign": "yes"}, "rock salt": {"r²SCAN+rVV10": 366.9, "r²SCAN": 399.9, "PBEsol": 288.6, "LDA": 281.6, "HSE06": 360.1, "methods_agree_on_the_sign": "yes"}, "zinc blende": {"r²SCAN+rVV10": 43.8, "r²SCAN": 44.1, "PBEsol": 40.9, "LDA": 41.2, "HSE06": 47.8, "methods_agree_on_the_sign": "yes"}}, "lowest_of_these": {"r²SCAN+rVV10": "wurtzite", "r²SCAN": "wurtzite", "PBEsol": "wurtzite", "LDA": "wurtzite", "HSE06": "wurtzite"}, "changes": {"from": "AlN with B on 8.33% of the cation sites, stress-free", "the wurtzite phase's own energy, in meV per formula unit": {"r²SCAN+rVV10": 2.5, "r²SCAN": 2.4, "PBEsol": 2.9, "LDA": 3.0, "HSE06": 2.9, "methods_agree_on_the_sign": "yes"}, "the layered hexagonal (held flat) phase's energy over the wurtzite phase's, in meV per formula unit": {"r²SCAN+rVV10": 8.9, "r²SCAN": 9.1, "PBEsol": 8.0, "LDA": 7.7, "HSE06": 9.0, "methods_agree_on_the_sign": "yes"}, "the rock salt phase's energy over the wurtzite phase's, in meV per formula unit": {"r²SCAN+rVV10": -10.8, "r²SCAN": -10.7, "PBEsol": -10.7, "LDA": -11.0, "HSE06": -11.4, "methods_agree_on_the_sign": "yes"}, "the zinc blende phase's energy over the wurtzite phase's, in meV per formula unit": {"r²SCAN+rVV10": -0.3, "r²SCAN": -0.3, "PBEsol": -0.7, "LDA": -0.8, "HSE06": -0.7, "methods_agree_on_the_sign": "too close to tell"}, "the wurtzite phase's gap, in eV": {"r²SCAN+rVV10": 0.03, "r²SCAN": 0.03, "PBEsol": 0.03, "LDA": 0.04, "HSE06": 0.03, "methods_agree_on_the_sign": "too close to tell"}, "the wurtzite phase's last filled and first empty levels, in eV": {"HSE06": [-0.01, 0.02]}}, "phases": {"wurtzite": {"search": "PET-MAD relaxed 51 starts, of which 51 kept this phase, and r²SCAN+rVV10 refined 2.", "r²SCAN+rVV10": {"a_A": 3.062, "c_A": 4.906, "c_over_a": 1.603, "mean_u": 0.3813, "least_and_most_buckling_of_a_column_A": [0.53, 0.71], "volume_per_cation_site_A3": 19.91, "by_element": {"Al": {"coordination": 4.0, "bond_A": 1.882, "bader_charge_e": 2.5}, "B": {"coordination": 3.9, "bond_A": 1.663, "bader_charge_e": 2.18}, "N": {"coordination": 3.8, "bond_A": 1.851, "bader_charge_e": -2.47}}}, "r²SCAN": {"a_A": 3.065, "c_A": 4.913}, "PBEsol": {"a_A": 3.069, "c_A": 4.915}, "LDA": {"a_A": 3.046, "c_A": 4.877}, "gap_eV": {"r²SCAN+rVV10": 4.97, "r²SCAN": 4.98, "PBEsol": 4.19, "LDA": 4.49, "HSE06": 5.72}}, "layered hexagonal (held flat)": {"r²SCAN+rVV10": {"a_A": 3.203, "c_A": 4.282, "c_over_a": 1.337, "mean_u": 0.5, "least_and_most_buckling_of_a_column_A": [0.0, 0.0], "volume_per_cation_site_A3": 19.02, "by_element": {"Al": {"coordination": 4.3, "bond_A": 1.919, "bader_charge_e": 2.52}, "B": {"coordination": 2.9, "bond_A": 1.564, "bader_charge_e": 2.24}, "N": {"coordination": 3.7, "bond_A": 1.849, "bader_charge_e": -2.5}}}, "r²SCAN": {"a_A": 3.204, "c_A": 4.298}, "PBEsol": {"a_A": 3.216, "c_A": 4.276}, "LDA": {"a_A": 3.193, "c_A": 4.226}, "gap_eV": {"r²SCAN+rVV10": 3.66, "r²SCAN": 3.68, "PBEsol": 2.98, "LDA": 3.19, "HSE06": 4.39}, "last_filled_and_first_empty_levels'_shifts_from_the_wurtzite_phase_eV": {"HSE06": [1.36, 0.03]}}, "rock salt": {"search": "PET-MAD relaxed 67 starts, of which 67 kept this phase, and r²SCAN+rVV10 refined 6.", "r²SCAN+rVV10": {"a_A": 4.042, "volume_per_cation_site_A3": 16.5, "by_element": {"Al": {"coordination": 5.8, "bond_A": 2.01, "bader_charge_e": 2.54}, "B": {"coordination": 3.0, "bond_A": 1.494, "bader_charge_e": 2.26}, "N": {"coordination": 4.6, "bond_A": 1.889, "bader_charge_e": -2.52}}}, "r²SCAN": {"a_A": 4.047}, "PBEsol": {"a_A": 4.051}, "LDA": {"a_A": 4.017}, "gap_eV": {"r²SCAN+rVV10": 3.92, "r²SCAN": 3.97, "PBEsol": 3.2, "LDA": 3.19, "HSE06": 4.66}, "last_filled_and_first_empty_levels'_shifts_from_the_wurtzite_phase_eV": {"HSE06": [0.78, -0.28]}}, "zinc blende": {"search": "PET-MAD relaxed 51 starts, of which 51 kept this phase, and r²SCAN+rVV10 refined 2.", "r²SCAN+rVV10": {"a_A": 4.306, "volume_per_cation_site_A3": 19.96, "by_element": {"Al": {"coordination": 4.0, "bond_A": 1.884, "bader_charge_e": 2.49}, "B": {"coordination": 3.9, "bond_A": 1.665, "bader_charge_e": 2.17}, "N": {"coordination": 3.8, "bond_A": 1.853, "bader_charge_e": -2.46}}}, "r²SCAN": {"a_A": 4.311}, "PBEsol": {"a_A": 4.316}, "LDA": {"a_A": 4.282}, "gap_eV": {"r²SCAN+rVV10": 3.78, "r²SCAN": 3.82, "PBEsol": 3.08, "LDA": 3.14, "HSE06": 4.43}, "last_filled_and_first_empty_levels'_shifts_from_the_wurtzite_phase_eV": {"HSE06": [-0.13, -1.42]}}}, "r²SCAN+rVV10_structure_of_the_wurtzite_phase": {"cell_A": [[9.185, 0.0, 0.0], [0.0, 10.606, 0.0], [0.0, 0.0, 9.813]], "fractional_positions": {"Al": "0.0027 0.9972 0.0040; 0.1687 0.2504 0.9998; 0.0063 0.1621 0.2502; 0.1683 0.4228 0.2506; 0.0051 0.9987 0.4931; 0.1683 0.2456 0.5007; 0.0004 0.1644 0.7502; 0.1678 0.4178 0.7502; 0.9990 0.5018 0.0003; 0.1713 0.7541 0.0088; 0.0053 0.6720 0.2505; 0.0010 0.5012 0.5007; 0.1726 0.7552 0.4868; 0.0023 0.6697 0.7495; 0.1686 0.9159 0.7413; 0.3333 0.9982 0.0019; 0.4986 0.2435 0.0004; 0.3289 0.1592 0.2548; 0.4953 0.4196 0.2501; 0.4992 0.2439 0.5000; 0.3326 0.1625 0.7436; 0.4985 0.4159 0.7506; 0.3341 0.5064 0.0041; 0.4997 0.7531 0.0047; 0.4888 0.9146 0.2493; 0.3334 0.5022 0.4951; 0.4944 0.7550 0.4953; 0.3324 0.6687 0.7487; 0.4997 0.9188 0.7477; 0.8326 0.2429 0.0010; 0.6645 0.1633 0.2442; 0.8347 0.4150 0.2505; 0.6619 0.0006 0.4985; 0.8325 0.2484 0.4998; 0.6661 0.1618 0.7552; 0.8328 0.4157 0.7507; 0.6658 0.4984 0.0013; 0.8288 0.7538 0.0007; 0.6616 0.6652 0.2515; 0.8354 0.9158 0.2445; 0.6646 0.4997 0.5004; 0.8326 0.7519 0.5007; 0.6646 0.6675 0.7501; 0.8301 0.9195 0.7542", "B": "0.1796 0.9176 0.2573; 0.3349 0.0004 0.4960; 0.3356 0.6728 0.2563; 0.6647 0.9992 0.0043", "N": "0.0224 0.9867 0.1989; 0.1702 0.2531 0.1924; 0.0003 0.1664 0.4405; 0.1676 0.4144 0.4416; 0.9993 0.9980 0.6871; 0.1663 0.2502 0.6916; 0.0021 0.1640 0.9428; 0.1685 0.4191 0.9429; 0.0002 0.5034 0.1916; 0.1846 0.7608 0.2060; 0.0009 0.6697 0.4410; 0.1859 0.9265 0.4273; 0.9996 0.5012 0.6930; 0.1684 0.7501 0.6806; 0.0012 0.6723 0.9440; 0.1688 0.9159 0.9336; 0.3144 0.9909 0.1935; 0.4935 0.2483 0.1923; 0.3333 0.1474 0.4478; 0.4979 0.4127 0.4412; 0.3326 0.9980 0.6669; 0.5014 0.2481 0.6925; 0.3321 0.1625 0.9370; 0.4982 0.4136 0.9438; 0.3314 0.5234 0.1979; 0.4820 0.7424 0.1993; 0.3351 0.6672 0.4203; 0.4821 0.9276 0.4427; 0.3338 0.5022 0.6879; 0.4984 0.7516 0.6880; 0.3341 0.6714 0.9391; 0.5154 0.9254 0.9470; 0.6618 0.9956 0.1727; 0.8362 0.2451 0.1916; 0.6667 0.1652 0.4361; 0.8333 0.4168 0.4423; 0.6658 0.9994 0.6878; 0.8317 0.2477 0.6932; 0.6655 0.1467 0.9500; 0.8322 0.4127 0.9427; 0.6659 0.4978 0.1924; 0.8311 0.7483 0.1912; 0.6639 0.6689 0.4426; 0.8307 0.9179 0.4364; 0.6657 0.4999 0.6922; 0.8326 0.7521 0.6938; 0.6641 0.6664 0.9429; 0.8163 0.9273 0.9506"}}, "run_times": ["one phase's search with PET-MAD, and its r²SCAN+rVV10 relaxations in our DFT code (96 atoms): 179 s on 4 vCPUs (AMD EPYC).", "one phase's search with PET-MAD, and its r²SCAN+rVV10 relaxations in our DFT code, 3 runs (96 atoms): 148 to 876 s each on 8 vCPUs (AMD EPYC, Intel Xeon).", "one phase's search with PET-MAD, and its r²SCAN+rVV10 relaxations in our DFT code, 2 runs (96 atoms): 71 to 140 s each on 16 vCPUs (AMD EPYC).", "one route's r²SCAN+rVV10 relaxations and elastic bands in our DFT code, with starts and steps from PET-MAD (96 atoms): 256 s on 16 vCPUs (AMD EPYC).", "r²SCAN+rVV10 single points in our DFT code, with a search for lower electronic states and Bader charges (96 atoms): 862 s on 8 vCPUs (Intel Xeon).", "the phases, bands and saddle relaxed again in r²SCAN, in our DFT code, with steps from PET-MAD (96 atoms): 281 s on 8 vCPUs (AMD EPYC).", "r²SCAN single points in our DFT code, with a search for lower electronic states (96 atoms): 61 s on 8 vCPUs (AMD EPYC).", "the phases, bands and saddle relaxed again in PBEsol, in our DFT code, with steps from PET-MAD (96 atoms): 341 s on 8 vCPUs (Intel Xeon).", "PBEsol single points in our DFT code, with a search for lower electronic states (96 atoms): 140 s on 8 vCPUs (Intel Xeon).", "the phases, bands and saddle relaxed again in LDA, in our DFT code, with steps from PET-MAD (96 atoms): 671 s on 8 vCPUs (Intel Xeon).", "LDA single points in our DFT code, with a search for lower electronic states (96 atoms): 66 s on 8 vCPUs (Intel Xeon).", "HSE06 single points in our DFT code, with a search for lower electronic states (96 atoms): 537 s on 16 vCPUs (AMD EPYC)."]}